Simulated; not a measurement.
{"property": "XPS core-level shifts at a defect", "host": "hexagonal La₂O₃", "formula": "La2O3", "space_group": "P-3m1", "defect": "Y on a site of La next to an interstitial O", "symbol": "Y_La–O_i(0)", "charge": 0, "series": ["Core-level shifts of Y in hexagonal La₂O₃", "Core-level shifts of the host's atoms around a guest on a site of La next to an interstitial O in hexagonal La₂O₃"], "method": "Every value is calculated by DFT, and not measured, in the plane-wave PAW program VASP 6.6.1. The cell has 120 sites, on a lattice from r²SCAN in our DFT code, with one mean-value k-point, a cutoff of 410 eV and the PAW files La, O and Y_sv. The start is the lowest state of this charge in an earlier search of many sites, shapes and spins, in r²SCAN and HSE06. Its relaxation is in the meta-GGA r²SCAN, as a closed shell. That state's bonds, charges and core levels are used to choose at most three atoms, within 5.5 Å of the defect. On that structure, r²SCAN, the screened hybrid HSE06 and the GGA PBEsol give each one's binding energy as the difference of two total energies (ΔSCF), without and with a whole core hole. Its electron leaves the cell, the valence electrons relax, and the atoms and the other core electrons are held. The hole has no spin, and there is no spin–orbit coupling. Such an energy holds a constant of the PAW file, so only its shift is given, from a reference in the same supercell. Our own code aligns each cell with the perfect one by its far atoms' core levels, and takes out the potential of a charged defect's images, as Kumagai and Oba's point charges (Phys. Rev. B 89, 195205) in the crystal's calculated static permittivity. Bader charges are from critic2, with the smooth valence density summed in the whole density's basins, so they can differ from all-electron ones. The warm-ups start from neutral atoms' density, which in a charged cell draws a harmless warning from VASP's mixer (BRMIX).", "definitions": "A positive shift is to a higher binding energy. It's that between two peaks of one sample, with one Fermi level, in the limit of few defects. A defect that moves the Fermi level also moves all the peaks together, which isn't counted. A charged defect's own potential is counted, with no screening by free carriers or by a nearby defect of the other sign. The initial-state part is from the Kohn–Sham core level in the ground state, and the screening part is the rest, which is negative where the electrons screen the hole better than at the reference. The final state is the one that an SCF with a closed shell reached, and there are no satellites, widths or intensities. Few atoms lie beside a dilute defect, so a shift doesn't show that its peak could be seen. A small v is a vacancy.", "lab_check": "This method missed its lab check, whose mark was a mean miss of 25%. On 36 shifts of a host's atom with one or two known bonds changed, r²SCAN's mean miss was 0.63 eV, or 56% of the measured shifts' mean size (59% in HSE06 and 52% in PBEsol). Of the 34 that were measured at 0.3 eV or more, it gave 33 the right sign and 1 almost no shift, but it gave the smaller shift of Si–H in silicon the wrong sign. All are lines of O, C, Si, Ge or As, so no metal's line was checked, and none was measured at a lone defect in a bulk crystal. They are of the same bond at a surface, at an interface or in a film, where its strain, screening and charge differ. Our shift was too large in 13 of the 14 where our defect was charged (mostly O–H), and too small in 15 of the 22 where it was neutral. On 6 shifts between two forms of a guest, mostly in heavily doped or implanted samples, r²SCAN's mean miss was 2.55 eV (89%), with every sign right. Most of that miss is from two shifts in SiO₂ between forms of opposite charge, which it made about 2.5 times too large.", "known_error": "In our tests in r²SCAN, a cell about twice as large moved 35 shifts at 16 charged defects by a mean 0.02 eV (1.5% of their mean size) and at most 0.08, and 12 shifts at 6 neutral ones by a mean 0.04 eV (6%) and at most 0.15, at a deep defect in silicon. A cutoff of 600 eV with harder PAW files for the light elements moved 20 shifts by a mean 0.01 eV (0.7%). Like atoms' core levels in the perfect cells differ by up to 0.04 eV, and mostly by under 0.01, so a shift of under 0.1 eV means little. Searching 61 defects again, with three times the random moves, found a lower state at 7 of their 183 stable charges (4%).", "lines": [{"line": "Y 3d", "atom": "Y1", "which": "the defect's own Y", "neighbours_in_r²SCAN": "7 O at 2.21 to 3.06 Å", "Bader_charge_in_r²SCAN_e": 2.19, "against": "the line of Y_La(0) in the same crystal", "shift_eV": {"r²SCAN": -0.14, "HSE06": -0.13, "PBEsol": -0.13}, "agreement_between_methods": "The three methods agree on the sign. They span 0.01 eV, or 8% of their mean size.", "parts_in_r²SCAN_eV": {"initial_state": -0.17, "screening": 0.03}, "alignment_and_images_included_in_r²SCAN_eV": 0.06, "reference_sites_in_r²SCAN": [{"neighbours": "7 O at 2.25 to 2.69 Å", "Bader_charge_e": 2.19}]}, {"line": "O 1s", "atom": "O2", "which": "part of the defect itself, on no site of O's own or sharing one", "neighbours_in_r²SCAN": "1 O at 1.46 Å, 1 Y at 2.32 Å and 3 La at 2.49 to 3.12 Å", "Bader_charge_in_r²SCAN_e": -0.77, "against": "the mean line of O's sites in the perfect crystal", "shift_eV": {"r²SCAN": 2.78, "HSE06": 2.89, "PBEsol": 2.64}, "agreement_between_methods": "The three methods agree on the sign. They span 0.25 eV, or 9% of their mean size.", "parts_in_r²SCAN_eV": {"initial_state": 2.35, "screening": 0.43}, "alignment_and_images_included_in_r²SCAN_eV": -0.06, "reference_sites_in_r²SCAN": [{"share": 0.33, "neighbours": "6 La at 2.73 Å", "Bader_charge_e": -1.44, "shift_from_the_mean_eV": -0.26}, {"share": 0.67, "neighbours": "4 La at 2.37 to 2.45 Å", "Bader_charge_e": -1.36, "shift_from_the_mean_eV": 0.13}]}], "structure_in_r²SCAN": {"shape": "One Y lies on a 7-fold site of La, with 7 O at 2.21 to 3.06 Å. One O lies 0.80 Å from a 6-fold site of O, with 1 O at 1.46 Å, 1 Y at 2.32 Å and 3 La at 2.49 to 3.12 Å. Those two atoms are 2.32 Å apart. The site of O that holds O and O is of kind 1 of 2, which has 6 La at 2.73 Å in the perfect crystal.", "largest_force_eV_per_Å": 0.04, "triplet_above_the_closed_shell_at_this_structure_and_k_point_eV": 4.31, "nearest_and_most_shifted_atoms": {"columns": "atom, x, y and z (Å from the defect's middle), Bader charge (e), and initial-state shift (eV; La 3d, O 1s and Y 3d) from its own site in the perfect crystal, or for one of the defect's own atoms from its reference", "rows": ["Y1 -0.719 0.637 -0.648 +2.19 -0.17", "O2 0.719 -0.637 0.648 -0.77 +2.35", "O3 1.826 -0.151 1.475 -0.77 +2.42", "O4 -2.523 1.842 -1.082 -1.39 +0.02", "O5 -0.661 0.688 -2.901 -1.38 +0.03", "O6 -0.692 -1.546 -1.212 -1.36 -0.06", "O7 1.202 1.762 -1.039 -1.39 -0.03", "La8 1.307 -2.763 -0.506 +2.10 -0.02", "La9 -0.641 -1.540 2.617 +2.10 -0.02", "O10 -2.498 -0.371 1.007 -1.45 -0.02", "O11 -0.608 3.087 1.186 -1.44 -0.05", "La12 3.296 0.736 -0.438 +2.10 +0.04", "O13 3.277 -1.557 -1.063 -1.37 +0.02", "O14 -0.585 0.726 3.297 -1.36 -0.03", "La15 1.357 1.944 2.690 +2.10 -0.12", "O16 1.366 -2.659 3.255 -1.37 -0.01", "La17 3.419 -1.583 2.700 +2.09 -0.12", "O18 3.361 0.740 3.362 -1.35 -0.09", "O19 1.333 -2.728 -2.922 -1.37 +0.06", "O20 -2.592 -2.680 3.245 -1.37 +0.06"]}, "references": {"Y_La(0)": "One Y lies on a 7-fold site of La, with 7 O at 2.25 to 2.69 Å."}, "primitive_cell_Å": ["3.9352 0.0000 0.0000", "-1.9676 3.4080 0.0000", "0.0000 0.0000 6.1270"], "supercell_matrix": [[2, 4, 0], [2, -2, 0], [-1, -2, -2]], "nearest_image_Å": 13.6}, "run_times": ["r²SCAN relaxation in VASP, with core levels and a triplet's single point, 2 runs (120 to 121 atoms): 1,837 to 2,207 s each on 16 vCPUs (AMD EPYC, Intel Xeon).", "r²SCAN relaxation of the perfect cell in VASP, with core levels (120 atoms): 1,021 s on 16 vCPUs (AMD EPYC).", "r²SCAN single point in VASP, and its Bader charges in critic2, 3 runs (120 to 121 atoms): 481 to 1,369 s each on 16 vCPUs (AMD EPYC).", "r²SCAN single points without a core hole and with each, in VASP, from a semilocal warm-up, 3 runs (120 to 121 atoms): 2,306 to 4,850 s each on 16 vCPUs (AMD EPYC, Intel Xeon).", "HSE06 single point without a core hole, in VASP, from a semilocal warm-up, 3 runs (120 to 121 atoms): 1,509 to 2,323 s each on 16 vCPUs (AMD EPYC, Intel Xeon).", "HSE06 single point with a core hole, in VASP, from a semilocal warm-up, 5 runs (120 to 121 atoms): 1,027 to 1,688 s each on 16 vCPUs (AMD EPYC, Intel Xeon).", "PBEsol single points without a core hole and with each, in VASP, from a semilocal warm-up, 3 runs (120 to 121 atoms): 617 to 1,007 s each on 16 vCPUs (AMD EPYC).", "PBEsol single point without a core hole, in VASP, from a semilocal warm-up (120 atoms): 292 s on 16 vCPUs (AMD EPYC)."]}